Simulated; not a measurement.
{"formula": "Ta3B4", "space_group": "Immm", "property": "shifts of the vibrations at Γ with pressure", "method": {"name": "harmonic modes at Γ, from force constants by perturbation theory in r²SCAN, in cells with 2% less and more volume, with the shape and atoms relaxed", "program": "The DFT code, with our own scripts for the modes and their slopes", "known_error": "In our only test on a metal, Sb, the slope was nearly twice the measured one, while in 14 insulators without moments, half of 62 measured slopes, all under 10 cm⁻¹ per GPa, were met within 0.4."}, "notes": ["A Grüneisen parameter is −d ln ν/d ln V, and a slope is that times the frequency over the bulk modulus, both at zero pressure and 0 K.", "In our tests, two codes' Grüneisen parameters differed by up to 0.15 for lines above 170 cm⁻¹, and mostly by up to 0.4 for those from 90 to 150, and none under 90 was compared. For a line near 90 cm⁻¹ that pressure softens fast, they were −5.9 and −4.4.", "The k-points can move a metal's low modes far: in our tests a denser mesh raised one by half in one metal, and made a large imaginary one real in another.", "The values leave out spin–orbit coupling."], "caution": "Some of these results are doubtful; see the notes after them.", "values": {"highest_mode_slope_cm-1_per_GPa": 4.0, "highest_mode_gruneisen_parameter": 1.58, "least_gruneisen_parameter_of_modes_from_50_cm-1": 1.31, "modes": [{"frequency_cm-1": 158, "symmetry": "B2g", "allowed_in": "Raman", "gruneisen_parameter": 1.6, "slope_cm-1_per_GPa": 0.8, "kinetic_energy_and_motion": "Ta 98%"}, {"frequency_cm-1": 158, "symmetry": "B3g", "allowed_in": "Raman", "gruneisen_parameter": 1.7, "slope_cm-1_per_GPa": 0.9, "kinetic_energy_and_motion": "Ta 97%"}, {"frequency_cm-1": 207, "symmetry": "Ag", "allowed_in": "Raman", "gruneisen_parameter": 1.8, "slope_cm-1_per_GPa": 1.2, "kinetic_energy_and_motion": "Ta 100%"}, {"frequency_cm-1": 501, "symmetry": "B2g", "allowed_in": "Raman", "gruneisen_parameter": 1.34, "slope_cm-1_per_GPa": 2.2, "kinetic_energy_and_motion": "B 98%"}, {"frequency_cm-1": 547, "symmetry": "Ag", "allowed_in": "Raman", "gruneisen_parameter": 1.67, "slope_cm-1_per_GPa": 3.0, "kinetic_energy_and_motion": "B 100%"}, {"frequency_cm-1": 559, "symmetry": "B3g", "allowed_in": "Raman", "gruneisen_parameter": 1.53, "slope_cm-1_per_GPa": 2.8, "kinetic_energy_and_motion": "B 99%"}, {"frequency_cm-1": 574, "symmetry": "B3g", "allowed_in": "Raman", "gruneisen_parameter": 1.51, "slope_cm-1_per_GPa": 2.8, "kinetic_energy_and_motion": "B 98%"}, {"frequency_cm-1": 666, "symmetry": "B1u", "allowed_in": "infrared", "gruneisen_parameter": 1.31, "slope_cm-1_per_GPa": 2.8, "kinetic_energy_and_motion": "B 100%; stretches B–B"}, {"frequency_cm-1": 702, "symmetry": "B2g", "allowed_in": "Raman", "gruneisen_parameter": 1.72, "slope_cm-1_per_GPa": 3.9, "kinetic_energy_and_motion": "B 100%; stretches B–B"}, {"frequency_cm-1": 775, "symmetry": "Ag", "allowed_in": "Raman", "gruneisen_parameter": 1.58, "slope_cm-1_per_GPa": 4.0, "kinetic_energy_and_motion": "B 100%; stretches B–B"}], "other_modes_as_cm-1_and_gruneisen_parameter": [[142, 1.8], [151, 2.0], [197, 1.71], [449, 1.65], [467, 1.69], [549, 1.57], [551, 1.67], [685, 1.79]], "bulk_modulus_GPa": 308, "percent_change_of_axes_for_1_percent_of_volume": {"a": 0.31, "b": 0.36, "c": 0.32}}, "structure": {"cell": {"a": 3.134, "b": 3.288, "c": 13.997}, "sites": [["Ta", "2a", 0, 0, 0], ["Ta", "4j", 0.5, 0, 0.1851], ["B", "4i", 0, 0, 0.4359], ["B", "4j", 0.5, 0, 0.3663]], "relaxed_in": "r²SCAN", "starting_structure": "a measured one from the Crystallography Open Database"}, "ground_state": {"method": "r²SCAN", "program": "dft", "energy_above_hull_meV_per_atom": 0, "magnetic_order": "none"}, "notes_on_the_results": {"notes": ["If it's really a metal, free electrons largely hide the infrared lines.", "A separate calculation of its harmonic spectrum, by frozen waves, found no imaginary mode at its own wavevectors."]}, "run_times": {"this_property": ["r²SCAN relaxation in a fixed cell, 6 runs (7 atoms, 1,296 k-points): from 7 s (3 steps) to 33 s (5 steps) on 16 vCPUs (AMD EPYC), summing to 1.9 min.", "r²SCAN DFPT Γ-point phonons with their ground state, 3 runs (7 atoms, 1,296 k-points): 4.4 to 6.8 min each on 16 vCPUs (AMD EPYC), summing to 16 min.", "Together these used 4.8 vCPU-hours."]}}